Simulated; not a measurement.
{"formula": "C45H27EuO6", "space_group": "P1", "property": "magnetic moments under pressure", "method": {"name": "r²SCAN+rVV10, from cells of slightly less and more volume with the shape and atoms relaxed, at 0 K", "program": "dft", "known_error": "In our tests of r²SCAN on three strongly magnetic metals, the net moment's fall with pressure was within 12% of the measured one in two of them, but three times too small in YFe₂, and in 29 crystals whose d ln m/d ln V was 1 or more, another meta-GGA found no magnetic order in half, and typically differed by a factor of two in the rest."}, "notes": ["The remaining notes are on the crystal's structure and ground state.", "r²SCAN can make the volume of a compound of divalent Eu 5% too small. It also binds trivalent Eu too weakly, by about 0.6 eV for each Eu atom beyond its usual error, in our test against measurement."], "caution": "Some of these results are doubtful; see the notes after them.", "structure": {"cell": {"a": 3.755, "b": 15.515, "c": 15.959, "alpha": 118.33, "beta": 94.35, "gamma": 94.98}, "sites": [["Eu", "1a", 0, 0, 0], ["H", "1a", 0.0936, 0.3734, 0.8032], ["H", "1a", 0.1019, 0.8633, 0.7422], ["H", "1a", 0.1242, 0.4325, 0.5064], ["H", "1a", 0.1384, 0.7209, 0.4388], ["H", "1a", 0.2001, 0.8002, 0.2465], ["H", "1a", 0.2275, 0.8443, 0.1192], ["H", "1a", 0.2782, 0.3186, 0.5642], ["H", "1a", 0.279, 0.1481, 0.5359], ["H", "1a", 0.3357, 0.6359, 0.2209], ["H", "1a", 0.3631, 0.442, 0.1749], ["H", "1a", 0.3649, 0.2712, 0.1408], ["H", "1a", 0.3911, 0.7413, 0.7756], ["H", "1a", 0.4323, 0.8767, 0.4524], ["H", "1a", 0.4982, 0.5149, 0.0644], ["H", "1a", 0.537, 0.6163, 0.6216], ["H", "1a", 0.5953, 0.4691, 0.901], ["H", "1a", 0.6307, 0.2216, 0.9424], ["H", "1a", 0.6598, 0.582, 0.3311], ["H", "1a", 0.6681, 0.4169, 0.7338], ["H", "1a", 0.671, 0.0337, 0.2578], ["H", "1a", 0.6787, 0.0501, 0.55], ["H", "1a", 0.6815, 0.4542, 0.6002], ["H", "1a", 0.919, 0.2252, 0.6453], ["H", "1a", 0.9516, 0.3708, 0.9515], ["H", "1a", 0.9567, 0.5487, 0.4544], ["H", "1a", 0.969, 0.7168, 0.5849], ["H", "1a", 0.972, 0.0062, 0.3828], ["C", "1a", 0.1044, 0.7847, 0.5913], ["C", "1a", 0.1449, 0.1617, 0.4817], ["C", "1a", 0.1469, 0.2562, 0.4973], ["C", "1a", 0.178, 0.8671, 0.6798], ["C", "1a", 0.1971, 0.7873, 0.5081], ["C", "1a", 0.2745, 0.7478, 0.178], ["C", "1a", 0.2877, 0.7724, 0.1065], ["C", "1a", 0.3006, 0.8226, 0.9521], ["C", "1a", 0.3498, 0.6541, 0.1633], ["C", "1a", 0.352, 0.9579, 0.6908], ["C", "1a", 0.3531, 0.0418, 0.8689], ["C", "1a", 0.3593, 0.8734, 0.5155], ["C", "1a", 0.3749, 0.7042, 0.0149], ["C", "1a", 0.3773, 0.7242, 0.9376], ["C", "1a", 0.4334, 0.0449, 0.7802], ["C", "1a", 0.4371, 0.5868, 0.0767], ["C", "1a", 0.4399, 0.9608, 0.6059], ["C", "1a", 0.4444, 0.6527, 0.8464], ["C", "1a", 0.4495, 0.6089, 0.0001], ["C", "1a", 0.4496, 0.6708, 0.767], ["C", "1a", 0.482, 0.1271, 0.1707], ["C", "1a", 0.4956, 0.331, 0.2092], ["C", "1a", 0.4969, 0.4269, 0.2283], ["C", "1a", 0.5272, 0.5589, 0.8337], ["C", "1a", 0.5298, 0.5398, 0.9107], ["C", "1a", 0.5323, 0.6007, 0.681], ["C", "1a", 0.5947, 0.134, 0.7879], ["C", "1a", 0.6049, 0.049, 0.6141], ["C", "1a", 0.6078, 0.4877, 0.7427], ["C", "1a", 0.6128, 0.5083, 0.6686], ["C", "1a", 0.6539, 0.2118, 0.2644], ["C", "1a", 0.66, 0.3088, 0.2788], ["C", "1a", 0.6635, 0.5065, 0.3174], ["C", "1a", 0.6836, 0.1353, 0.7024], ["C", "1a", 0.6929, 0.2219, 0.8775], ["C", "1a", 0.8024, 0.096, 0.3243], ["C", "1a", 0.8034, 0.1931, 0.3368], ["C", "1a", 0.8259, 0.4884, 0.3859], ["C", "1a", 0.8278, 0.3901, 0.3694], ["C", "1a", 0.8581, 0.2244, 0.7103], ["C", "1a", 0.8708, 0.3051, 0.8823], ["C", "1a", 0.9528, 0.3067, 0.7979], ["C", "1a", 0.9702, 0.081, 0.3944], ["C", "1a", 0.9803, 0.2751, 0.4257], ["C", "1a", 0.9885, 0.3709, 0.4395], ["O", "1a", 0.0432, 0.8271, 0.9], ["O", "1a", 0.1551, 0.099, 0.923], ["O", "1a", 0.2237, 0.069, 0.1687], ["O", "1a", 0.4802, 0.9772, 0.8865], ["O", "1a", 0.4907, 0.9013, 0.0193], ["O", "1a", 0.5936, 0.1167, 0.0929]], "relaxed_in": "r²SCAN+rVV10", "starting_structure": "a measured one from the Crystallography Open Database"}, "values": {"log_moment_slope_with_log_volume": null, "hydrostatic_bulk_modulus_GPa": null}, "ground_state": {"method": "r²SCAN+rVV10", "program": "dft", "energy_above_hull_meV_per_atom": 173, "magnetic_order": "ferromagnetic", "kind_of_order_is_decided_in_this_method": false}, "notes_on_the_results": {"notes": ["Under pressure the structure rearranges, with atoms moving by up to 0.22 Å, so the numbers that follow may be far off, and don't count as results. With 2% less and more volume (steps of 0.02 in ln V), and the shape and atoms relaxed, in the same magnetic order, the pressure changes by +0.21 and −0.17 GPa, which is a bulk modulus of 9.7 GPa. Each 1% of volume changes a by 0.17%, b by 0.11% and c by 0.71%, and the angles too. The integral of the spin density's size, which is 0.09 μB per atom, changes by −0.26% when squeezed and by +0.27% when stretched, so d ln m/d ln V is 0.13. The net moment changes by +0.001 and −0.002 μB per formula unit.", "Its elastic constants didn't settle whether the structure is mechanically stable, and these results are for it with its symmetry kept.", "The remaining notes are on the crystal's structure and ground state.", "The crystal's relaxation began in space group R3 with 79 atoms in the primitive cell, and didn't keep that symmetry.", "Its Eu has a moment of about 6 μB, which marks it as trivalent, or nearly so. The real trivalent ion has no moment in its ground state, since its orbital moment, which is left out here, cancels its spin. r²SCAN+rVV10 also puts its one empty majority-spin 4f level at or just above the Fermi level, which closes any real gap or makes it far too narrow.", "The magnetic order is undecided, since the lowest states are too close to rank with confidence.", "The ground state's Fermi level lies about 0.8 eV above a gap of about 0.4 eV, with 9 electrons between them for every 79 atoms, and less than 0.1 eV below a gap of about 1.8 eV, with 1 hole between them for every 79 atoms. A functional without exact exchange, or a high symmetry, can spread out a carrier that the real crystal traps. r²SCAN puts europium's filled 4f states too high, which often closes a gap, and then makes its magnetic order unreliable. In that functional the crystal's electrons nearly fill whole bands, so the real one may well be a semiconductor.", "r²SCAN+rVV10 can choose the wrong magnetic order in a metal."]}, "run_times": {"this_property": ["r²SCAN+rVV10 relaxation in a fixed cell, 11 runs (79 atoms, 126 k-points, spin-polarised): from 4.6 min (1 step) to 18 min (8 steps) on 16 vCPUs (AMD EPYC), summing to 2.2 h."]}}